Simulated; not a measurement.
{"formula": "MgGa2O4", "space_group": "Imma", "property": "elastic stiffness", "method": {"name": "r²SCAN, from the stresses under strains of about 1% with the atoms relaxed, at 0 K", "program": "dft", "known_error": "In our tests of r²SCAN on semiconductors and insulators without moments, the bulk modulus was typically 6% from the measured one (167 crystals), and the shear modulus 4%, mostly too high (57)."}, "notes": ["The constants are the independent ones, in Voigt's notation, with x along a and y in the plane of a and b.", "The first three moduli are a polycrystal's, as Hill's means of Reuss's and Voigt's bounds, and they give the sound speeds and the Debye temperature. The hydrostatic bulk modulus is a single crystal's, in the limit of zero pressure. The minimum conductivity is Cahill's estimate of what vibrations alone would carry in the same solid fully disordered, at high temperature, and isn't the crystal's.", "An elastically stable crystal can still have unstable vibrations.", "The remaining notes are on the crystal's structure and ground state.", "The gap in r²SCAN is typically 20 to 30% too narrow, by our tests."], "caution": "The crystal's structure or ground state is in some doubt; see the notes after the results.", "structure": {"cell": {"a": 5.814, "b": 5.898, "c": 8.241}, "sites": [["Mg", "4c", 0.25, 0.25, 0.25], ["Ga", "4a", 0, 0, 0], ["Ga", "4e", 0, 0.25, 0.6347], ["O", "8h", 0, 0.009, 0.2375], ["O", "8i", 0.2359, 0.25, 0.0003]], "relaxed_in": "r²SCAN", "starting_structure": "a calculated one from the Materials Project"}, "values": {"bulk_modulus_GPa": 197, "shear_modulus_GPa": 101, "young_modulus_GPa": 259, "poisson_ratio": 0.28, "elastically_stable": true, "elastic_constants_GPa": {"C11": 340, "C12": 89.4, "C13": 150, "C22": 357, "C23": 150, "C33": 294, "C44": 135, "C55": 126, "C66": 69.4}, "density_g_per_cm3": 5.35, "hydrostatic_bulk_modulus_GPa": 197, "bulk_modulus_bounds_GPa": [197, 197], "shear_modulus_bounds_GPa": [96.8, 106], "universal_anisotropy_index": 0.47, "bulk_over_shear_modulus": 1.94, "young_moduli_along_x_y_z_GPa": [262, 280, 191], "linear_compressibilities_along_x_y_z_per_TPa": [1.78, 1.66, 1.65], "longitudinal_sound_speed_km_per_s": 7.87, "transverse_sound_speed_km_per_s": 4.35, "mean_sound_speed_km_per_s": 4.85, "debye_temperature_K": 668, "minimum_lattice_thermal_conductivity_W_per_m_K": 2.0}, "measured": ["Measured on MgGa2O4 (spinel, Fd-3m): bulk modulus 192 GPa (single crystal, 298 K, derived from measured elastic stiffnesses).", "Measured on MgGa2O4 (spinel, Fd-3m): bulk modulus 192 GPa (single crystal, 298 K, calculated from measured stiffnesses).", "Measured on MgGa2O4 (spinel, Fd-3m): density 5.298 g/cm³ (X-ray density)."], "ground_state": {"method": "r²SCAN", "program": "dft", "energy_above_hull_meV_per_atom": 6, "magnetic_order": "none"}, "notes_on_the_results": {"notes": ["The remaining notes are on the crystal's structure and ground state.", "The crystal lies 6 meV per atom above another structure of this formula, one from OQMD in space group P4_122."]}, "run_times": {"this_property": ["r²SCAN relaxation in a fixed cell for the elastic constants, 3 runs (14 atoms, 5×5×5 k-mesh, 4 steps): 6 to 8 s each on 16 vCPUs, summing to 21 s.", "r²SCAN relaxation in a fixed cell for the elastic constants, 4 runs (14 atoms, 5×5×5 k-mesh): from 10 s (1 step) to 63 s (4 steps) on 4 vCPUs, summing to 2.5 min.", "Together these used 15 vCPU-minutes."]}}